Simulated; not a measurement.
{"formula": "Au4InSn5", "space_group": "Immm", "property": "Mössbauer parameters", "of": {"nucleus": "197Au"}, "method": {"name": "r²SCAN", "program": "dft", "known_error": "Those of linear gold(I) were 11 to 38% too small, and those of square-planar gold(III) up to 1.9 mm/s off, most of all where the measured one is near zero."}, "notes": ["Spin–orbit coupling is left out, which can move the gradients at and beside Au, In and Sn. In our tests it moved some heavy elements' by next to nothing, and Bi's in Bi₂Se₃ by over half.", "The line was fitted to shifts from −1.47 to +2.45 mm/s, so one outside that range may be further off."], "values": {"sites": {"Au1": {"isomer_shift_mm_per_s": null, "quadrupole_splitting_mm_per_s": -1.54, "Vzz_1e21_V_per_m2": -13.7, "asymmetry": 0.59, "Vzz_axis": "along c (towards a neighbouring Sn)"}, "Au2": {"isomer_shift_mm_per_s": null, "quadrupole_splitting_mm_per_s": 1.54, "Vzz_1e21_V_per_m2": 13.5, "asymmetry": 0.7, "Vzz_axis": "along c"}}}, "structure": {"cell": {"a": 4.389, "b": 7.406, "c": 15.721}, "sites": [["Au", "4g", 0, 0.2367, 0], ["Au", "4i", 0, 0, 0.292], ["In", "2b", 0, 0.5, 0.5], ["Sn", "2c", 0.5, 0.5, 0], ["Sn", "8l", 0, 0.28, 0.1722]], "relaxed_in": "r²SCAN", "starting_structure": "a calculated one from the Alexandria database"}, "ground_state": {"method": "r²SCAN", "program": "dft", "energy_above_hull_meV_per_atom": 57, "magnetic_order": "none"}, "notes_on_the_results": {"notes": ["The parameters are for atoms at rest. Velocities are for the γ ray of 77.3 keV. The splitting has the sign of eQVzz, for the ground level's tabulated quadrupole moment Q of +547 mb (Stone, IAEA, INDC(NDS)-0833, 2021). A site's number counts its element's sites in the structure's order.", "At Au1 the isomer shift comes out as +4.14 mm/s.", "At Au2 the isomer shift comes out as +3.76 mm/s.", "By Löwdin's projections in the DFT code, Au1's d orbitals hold 9.62 electrons, and dxy + dx²−y² − (dxz + dyz)/2 − dz² is +0.03, with z along the axis of Vzz; Au2's d orbitals hold 9.59 electrons, and dxy + dx²−y² − (dxz + dyz)/2 − dz² is −0.05, with z along the axis of Vzz. These counts move charge from anions to cations, so they compare only between sites with like neighbours, and to about 0.03 electron. A positive imbalance makes Vzz more positive, but uneven p orbitals, which aren't counted, often outweigh it.", "The isomer shift is against a source in Pt, from the density at the nucleus by a straight line that is fitted to the measured shifts of 12 sites. It misses those by nearly a fifth of their range, so the shift isn't given as a value."]}, "run_times": {"this_property": ["r²SCAN single point with electric field gradients (10 atoms, 1,568 k-points): 25 s on 16 vCPUs (Intel Xeon).", "r²SCAN single point with electric field gradients on a coarser k-mesh as a check (10 atoms, 800 k-points): 78 s on 4 vCPUs (Intel Xeon).", "r²SCAN single point (10 atoms, 432 k-points): 15 s on 16 vCPUs (AMD EPYC).", "Together these used 16 vCPU-minutes."]}}